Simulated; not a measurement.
{"formula": "GeSi7", "space_group": "P-43m", "property": "point defect", "of": {"defect": "N on Ge's site"}, "method": {"name": "DD-RSH-CAM supercell at one k-point, with the atoms held where r²SCAN left them after a search in PBEsol, and corrected for its size", "program": "VASP 6.6.1, with our DFT code for the band gap and the permittivities, and pydefect 0.10.1 for the correction", "known_error": "Seventeen donors' levels were 0.19 eV from measured ones on average, but the six deeper than 0.1 eV were 0.4 off and the worst 1.7."}, "notes": ["Charges from +1 to −1 were calculated, in a supercell of 48 atoms whose images lie 9.5 Å apart. There, at one mean-value k-point, away from Γ, VASP relaxed eight defect structures with PBEsol, and then, with r²SCAN, the best at each charge that the defect held. A relaxation stops, often at its first step in the second functional, once it is predicted to gain under 4 meV more in the first or 8 meV in the second, and that gain is counted. One that runs out of steps may have up to 50 meV left. The size correction (after Kumagai and Oba) uses a static permittivity of 12.0.", "Only the nearest neighbours are listed, so longer bonds may be left out."], "caution": "Some of these results are doubtful; see the notes after them.", "values": {"host_band_gap_eV": 0.93, "stable_charges": null, "transition_levels": [{"charges": "+1/0", "above_valence_band_eV": null, "below_conduction_band_eV": null}, {"charges": "0/-1", "above_valence_band_eV": null, "below_conduction_band_eV": null}]}, "structure": {"cell": {"a": 5.469}, "sites": [["Ge", "1a", 0, 0, 0], ["Si", "3c", 0, 0.5, 0.5], ["Si", "4e", 0.2525, 0.2525, 0.2525]], "relaxed_in": "r²SCAN", "starting_structure": "a calculated one from the Materials Project"}, "ground_state": {"method": "r²SCAN", "program": "our DFT code", "energy_above_hull_meV_per_atom": 4, "magnetic_order": "none"}, "notes_on_the_results": {"notes": ["VASP then ran DD-RSH-CAM on three of the defect's structures and on the perfect cell, with the atoms held. Those are the states that were stable in r²SCAN or might become so, and the hybrid hasn't tested any other charge. The valence-band top is the perfect cell's highest level, moved by r²SCAN's step from its k-point to the true top, and the gap of 0.9 eV is DD-RSH-CAM's by our DFT code. DD-RSH-CAM's share of exact exchange falls from 100% at short range to 8% at long range, which is the inverse of the crystal's electronic permittivity, and is half way between at 0.4 Å.", "A carrier is widely spread in the hybrid. In so small a cell its exchange with itself and the size correction then make its level too deep, so that isn't settled.", "As the Fermi level rises through the gap, the defect's charge seems to go from +1 to 0, then −1. (+1/0) isn't settled, and came out 0.67 eV above the valence-band top and 0.26 eV below the conduction-band bottom. (0/−1) isn't settled, and came out 0.69 eV above the valence-band top and 0.25 eV below the conduction-band bottom.", "Counting from the valence-band top, the study from r²SCAN's energies, in HSE06's gap of 1.0 eV, has (+1/0) at 0.77 eV; (0/−1) at 0.81 eV. That puts (+1/0) 0.19 eV and (0/−1) 0.16 eV below HSE06's conduction-band bottom.", "At a charge of +1, it has 4 Si at 2.02 Å, where Ge had 4 Si at 2.39 Å. At a charge of 0, with one unpaired electron and 52% of the atoms' spin on one N and four Si, it has 4 Si at 2.03 Å, where Ge had 4 Si at 2.39 Å. At a charge of −1, it has 3 Si at 1.84 Å, where Ge had 4 Si at 2.39 Å (of which 1 Si is now 3.02 Å away), and lies 0.7 Å off the site.", "At a charge of 0 and −1 a carrier has a wide orbital, which in so small a cell gains up to 0.16 eV too much by exchange with itself, so it may be bound that much less.", "At a charge of −1 the extra electrons spread widely from each of the search's usual starting structures that settled in PBEsol, whose conduction band lies too low. So three distorted starting structures were relaxed again at a k-point where that band lies 0.45 eV higher. The lowest structure that kept those electrons localised wasn't the best at that charge back at the usual k-point. A DX centre isn't ruled out.", "The remaining notes are on the crystal's structure and ground state.", "At its size, the gap in r²SCAN is typically 20 to 40% too narrow, by our tests, and can be under half the real one."]}, "run_times": {"this_property": ["Our DFT code, r²SCAN DFPT permittivity and Born charges with their ground state (8 atoms, 256 k-points, further k-points of its own for the field's response): 35 s on 16 vCPUs (Intel Xeon).", "Our DFT code, RPA@r²SCAN dielectric matrix at one q-point with its ground state (8 atoms, 4 k-points, 682 empty bands, 150 eV screening cutoff): 8 s on 16 vCPUs (AMD EPYC).", "Our DFT code, DD-RSH-CAM single point (8 atoms, 5×5×5 k-mesh): 15 s on 16 vCPUs (AMD EPYC).", "Our DFT code, DD-RSH-CAM's screened stand-in single point with band energies (8 atoms, 5×5×5 k-mesh, bands at 1 k-point): 24 s on 16 vCPUs (AMD EPYC).", "Our DFT code, r²SCAN single point (8 atoms, 54 k-points): 7 s on 4 vCPUs (Intel Xeon Platinum 8259CL).", "Our DFT code, HSE06 single point with band energies (8 atoms, 5×5×5 k-mesh, bands at 1 k-point): 12 s on 16 vCPUs (AMD EPYC).", "Our DFT code, r²SCAN single point with band energies (8 atoms, 108 k-points, bands at 4 k-points): 5 s on 4 vCPUs (AMD EPYC).", "Our DFT code, r²SCAN DFPT Γ-point phonons, permittivity and Born charges with their ground state (8 atoms, 256 k-points, further k-points of its own for the field's response): 77 s on 4 vCPUs (Intel Xeon 6975P-C).", "pydefect, finite-size charge corrections, 10 runs: 2 s each on 4 vCPUs (AMD EPYC), summing to 20 s.", "Its runs, timed or not, include those on the perfect crystal, and the semilocal search for the defect's structures."]}}